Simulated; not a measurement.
{"material": "amorphous Ta₅₁Al₃₁Zr₁₈ oxide", "nominal_atomic_percent": {"Al": 10.0, "O": 67.74, "Ta": 16.45, "Zr": 5.81}, "how_its_cells_were_made": "The learned potential PET-MAD-S 1.6 cooled 6 melts of about 99 atoms (starting temperature 3900 to 4400 K) at 87 to 97 K/ps, with its pressure corrected to DFT's, to 45% of their starting temperature, and then to 300 K in a few ps. VASP, in r²SCAN+rVV10 without spin, then relaxed each glass's atoms and volume at 0 K. Springs kept the hot anions from pairing. So fast a quench leaves more disorder than a real glass has, and the composition may really crystallise or unmix.", "cell": "Number 3 of 6. One cell's values scatter about the glass's.", "atoms_in_the_cell": {"Al": 10, "O": 65, "Ta": 16, "Zr": 5}, "structure": {"method": "A learned potential's quench, last relaxed in r²SCAN+rVV10 by our DFT code.", "cubic_cell_side_angstrom": 10.856, "positions_angstrom": {"Al": [[3.22, 2.19, 7.17], [0.31, 0.56, 7.12], [5.86, 7.35, 3.1], [2.1, 10.24, 10.69], [5.17, 1.58, 4.84], [9.12, 1.25, 8.7], [7.78, 3.09, 10.79], [3.05, 7.58, 10.09], [7.34, 10.63, 6.5], [7.88, 5.46, 4.71]], "O": [[4.19, 7.54, 2.66], [1.8, 0.84, 4.39], [2.59, 4.47, 10.8], [4.17, 0.2, 5.1], [7.61, 4.81, 0.19], [7.07, 10.56, 1.85], [6.89, 6.99, 9.45], [2.79, 3.14, 8.67], [7.32, 3.72, 4.93], [0.52, 9.5, 10.64], [8.62, 8.9, 10.83], [4.44, 6.59, 10.07], [10.74, 2.06, 8.23], [3.66, 5.22, 7.23], [3.23, 2.28, 0.9], [4.66, 2.79, 6.05], [8.47, 9.67, 5.49], [0.26, 7.86, 7.72], [10.28, 10.7, 1.92], [8.59, 8.34, 7.78], [5.59, 9.85, 10.05], [8.92, 8.62, 3.0], [8.71, 0.91, 3.64], [5.11, 4.78, 1.42], [10.47, 7.1, 10.65], [6.53, 7.2, 1.46], [6.79, 0.87, 5.13], [8.61, 2.91, 9.26], [10.46, 1.47, 5.71], [0.94, 4.55, 4.32], [5.33, 4.37, 9.59], [2.66, 9.9, 1.49], [0.6, 7.72, 2.63], [10.12, 10.56, 8.34], [2.41, 8.86, 4.24], [0.96, 2.45, 2.71], [0.54, 9.87, 6.02], [2.12, 3.21, 5.97], [2.23, 7.25, 0.76], [6.24, 2.29, 0.46], [0.29, 1.89, 0.43], [0.57, 5.24, 1.73], [8.06, 0.55, 9.95], [8.77, 2.6, 1.28], [6.3, 5.7, 6.92], [3.42, 9.3, 7.02], [9.83, 2.94, 3.92], [0.49, 6.87, 5.11], [8.95, 5.5, 8.52], [3.15, 9.23, 9.65], [9.27, 3.59, 6.47], [0.27, 4.17, 9.94], [2.08, 6.39, 9.23], [4.41, 1.02, 8.05], [8.25, 1.17, 7.08], [6.28, 6.01, 4.18], [2.06, 0.8, 7.0], [5.09, 2.43, 3.3], [6.3, 8.89, 3.87], [6.16, 9.78, 7.4], [2.24, 0.86, 9.84], [9.09, 5.66, 3.44], [0.61, 4.92, 7.42], [3.52, 5.52, 4.73], [8.59, 6.6, 5.9]], "Ta": [[0.9, 2.45, 4.62], [6.19, 5.96, 0.09], [1.8, 2.55, 10.46], [2.58, 8.32, 2.43], [10.07, 3.93, 8.13], [7.19, 10.14, 0.06], [7.7, 6.61, 7.78], [4.55, 10.11, 8.31], [2.53, 10.26, 5.53], [7.8, 9.94, 3.61], [10.09, 1.75, 2.18], [4.88, 2.96, 1.52], [0.93, 5.74, 10.78], [3.65, 4.89, 9.14], [8.53, 2.21, 5.25], [0.03, 5.93, 3.41]], "Zr": [[1.92, 5.38, 5.98], [5.09, 4.79, 5.58], [10.14, 8.68, 9.16], [10.19, 8.83, 1.39], [10.08, 8.26, 6.09]]}}, "density": {"method": "The volume that VASP's r²SCAN+rVV10 gave after the learned potential's quench.", "known_error": "It was 4% from the measured density (root mean square) in 45 oxide glasses and dense films.", "g_per_cm3": 6.05}, "thermal_conductivity": {"method": "Calculated by the harmonic theory of Allen and Feldman, in r²SCAN+rVV10 without spin, by our plane-wave PAW DFT code. That relaxed the cell's atoms again at its volume, to 0.003 eV/Å, and found its force constants by perturbation theory, at 500 eV and Γ. They were interpolated to 4×4×4 wavevectors, with the long-ranged forces of the Born charges. A mode's diffusivity sums its couplings to the others by the heat flux, and we gave that sum's delta function a Gaussian's standard deviation of 1.3 meV, which is four spacings of the lower half of the modes. The modes have Bose–Einstein statistics, and the structure is frozen at every temperature. Anharmonicity, the long free paths of sound waves, any electrons' heat and a film's interfaces are left out.", "known_error": "It usually reads low, and it failed its check on films. For about 55 bulk oxide glasses at room temperature, it gave a median 0.8 of the measured value, and 0.65 to 1.1 for eight in ten. About a quarter of those were measured as diffusivities, which we multiplied by our own heat capacities. For 19 oxide and nitride films the median was 0.8 too, but that range was 0.5 to 1.6, and it predicted the changes between one laboratory's films no better than assuming none. In–Zn and In–Ga–Zn oxides read 0.45 to 0.75, and no oxide of Hf or Zr could be checked. Other temperatures are nearly unchecked, and the cold values can be much lower still, as Si₃N₄'s was at 100 K.", "at_300_k_w_per_m_k": 0.691, "along_x_y_and_z_at_300_k_w_per_m_k": [0.694, 0.637, 0.742], "by_temperature_w_per_m_k": {"100 K": 0.34, "150 K": 0.469, "200 K": 0.565, "250 K": 0.637, "300 K": 0.691, "400 K": 0.763, "500 K": 0.805, "600 K": 0.832}}, "dielectric_response": {"method": "Perturbation theory in r²SCAN+rVV10 by our DFT code, on a shifted 2×2×2 mesh, with the ions' part from the harmonic modes at Γ. One soft mode can dominate that part in a cell.", "known_error": "These weren't themselves checked against measurements. In 356 oxide cells both constants were a median 2% above those of a method in VASP, whose static constant erred by about 25% against measured oxides. That one was 1.6 to 1.8 times too high for five of nine films with much La or Zr, and only 0.4 to 0.6 of the four highest measured constants, those of Nb₂O₅, SrTa₂O₆, LaLuO₃ and a bismuth borate.", "electronic_dielectric_constant": 3.76, "static_dielectric_constant": 13.3, "mean_born_charges_e": {"Al": 3.13, "O": -2.24, "Ta": 5.54, "Zr": 5.12}}, "run_times": ["r²SCAN+rVV10 relaxation, perturbation theory with a field and Allen–Feldman sums in our DFT code (96 atoms): 483 s on 16 vCPUs (AMD EPYC)."]}